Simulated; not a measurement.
{"material": "amorphous Hf₆₂Si₃₈ oxynitride with 41% N", "nominal_atomic_percent": {"Hf": 23.31, "N": 25.59, "O": 36.82, "Si": 14.29}, "how_its_cells_were_made": "The learned potential PET-MAD-S 1.6 cooled 6 melts of about 100 atoms (starting temperature 4100 to 4500 K) at 89 to 99 K/ps, with its pressure corrected to DFT's, to 45% of their starting temperature, and then to 300 K in a few ps. VASP, in r²SCAN+rVV10 without spin, then relaxed each glass's atoms and volume at 0 K. Springs kept the hot anions from pairing. So fast a quench leaves more disorder than a real glass has, and the composition may really crystallise or unmix.", "cell": "Number 2 of 6. One cell's values scatter about the glass's.", "atoms_in_the_cell": {"Hf": 23, "N": 26, "O": 37, "Si": 15}, "structure": {"method": "A learned potential's quench, last relaxed in r²SCAN+rVV10 by our DFT code.", "cubic_cell_side_angstrom": 10.804, "positions_angstrom": {"Hf": [[2.48, 0.18, 0.78], [2.41, 8.1, 2.71], [8.94, 3.21, 2.62], [1.35, 1.85, 8.92], [4.07, 3.7, 7.46], [10.14, 7.54, 7.07], [10.15, 2.33, 5.86], [10.21, 8.17, 1.71], [7.09, 5.04, 5.65], [5.17, 7.03, 3.92], [0.32, 10.72, 3.66], [5.19, 10.73, 4.16], [8.24, 8.15, 4.3], [3.05, 8.94, 5.69], [8.72, 10.59, 7.61], [3.69, 4.92, 2.61], [5.68, 1.08, 9.03], [7.31, 9.02, 10.16], [3.16, 3.91, 10.38], [2.89, 6.8, 8.26], [6.35, 3.63, 10.79], [6.19, 8.58, 7.06], [7.44, 6.5, 1.61]], "N": [[6.73, 7.82, 2.98], [1.37, 3.86, 9.2], [2.27, 10.34, 7.02], [3.47, 0.76, 4.95], [6.83, 10.14, 8.37], [4.99, 3.04, 9.33], [10.5, 4.22, 6.77], [0.9, 6.88, 2.13], [8.82, 3.97, 4.71], [10.62, 1.2, 7.6], [4.08, 6.88, 1.94], [3.04, 6.48, 4.23], [3.59, 3.15, 3.77], [5.5, 3.75, 6.04], [0.9, 1.84, 4.67], [10.6, 9.39, 7.99], [0.73, 6.4, 8.46], [7.04, 10.67, 0.58], [5.63, 4.94, 3.75], [9.15, 10.46, 9.89], [6.26, 1.87, 4.17], [1.19, 10.79, 10.04], [2.59, 2.26, 7.35], [2.4, 5.11, 6.79], [9.05, 6.93, 8.8], [9.15, 6.57, 5.55]], "O": [[4.69, 4.44, 0.89], [2.08, 4.68, 1.23], [5.96, 2.14, 1.23], [9.03, 6.77, 2.78], [1.64, 9.29, 4.24], [10.56, 4.17, 2.24], [2.0, 1.01, 2.62], [7.25, 10.28, 4.47], [10.46, 5.71, 0.17], [0.85, 9.68, 1.85], [3.26, 9.1, 1.07], [0.63, 5.41, 4.62], [7.18, 5.52, 10.3], [8.21, 1.27, 6.24], [6.5, 7.46, 8.72], [8.28, 8.85, 6.54], [4.14, 8.87, 3.9], [4.77, 1.04, 7.33], [3.43, 7.5, 10.0], [6.47, 7.09, 5.58], [9.58, 9.31, 3.29], [8.49, 7.87, 0.55], [5.02, 9.74, 5.99], [7.64, 4.37, 1.7], [7.28, 5.16, 7.62], [9.1, 1.39, 3.88], [0.05, 8.25, 10.39], [9.09, 1.77, 1.13], [10.48, 10.31, 5.63], [1.46, 7.47, 6.21], [5.8, 8.14, 0.33], [4.14, 7.72, 7.03], [4.65, 0.13, 2.25], [3.85, 5.21, 8.9], [7.53, 1.97, 9.78], [2.61, 2.04, 10.72], [4.56, 0.32, 10.54]], "Si": [[2.49, 1.84, 4.01], [0.58, 10.55, 6.98], [1.94, 6.02, 5.4], [0.58, 5.35, 1.51], [0.97, 4.73, 7.79], [5.23, 3.29, 4.4], [10.73, 9.79, 9.67], [3.28, 0.9, 6.65], [5.59, 0.59, 1.05], [9.99, 5.09, 5.32], [7.52, 6.18, 8.84], [8.32, 0.89, 0.02], [7.67, 1.06, 4.67], [4.23, 7.84, 0.56], [10.46, 6.73, 9.72]]}}, "density": {"method": "The volume that VASP's r²SCAN+rVV10 gave after the learned potential's quench.", "known_error": "It was 4% from the measured density (root mean square) in 45 oxide glasses and dense films.", "g_per_cm3": 7.22}, "thermal_conductivity": {"method": "Calculated by the harmonic theory of Allen and Feldman, in r²SCAN+rVV10 without spin, by our plane-wave PAW DFT code. That relaxed the cell's atoms again at its volume, to 0.003 eV/Å, and found its force constants by perturbation theory, at 500 eV and Γ. They were interpolated to 4×4×4 wavevectors, with the long-ranged forces of the Born charges. A mode's diffusivity sums its couplings to the others by the heat flux, and we gave that sum's delta function a Gaussian's standard deviation of 1.4 meV, which is four spacings of the lower half of the modes. The modes have Bose–Einstein statistics, and the structure is frozen at every temperature. Anharmonicity, the long free paths of sound waves, any electrons' heat and a film's interfaces are left out.", "known_error": "It usually reads low, and it failed its check on films. For about 55 bulk oxide glasses at room temperature, it gave a median 0.8 of the measured value, and 0.65 to 1.1 for eight in ten. About a quarter of those were measured as diffusivities, which we multiplied by our own heat capacities. For 19 oxide and nitride films the median was 0.8 too, but that range was 0.5 to 1.6, and it predicted the changes between one laboratory's films no better than assuming none. In–Zn and In–Ga–Zn oxides read 0.45 to 0.75, and no oxide of Hf or Zr could be checked. Other temperatures are nearly unchecked, and the cold values can be much lower still, as Si₃N₄'s was at 100 K.", "at_300_k_w_per_m_k": 0.683, "along_x_y_and_z_at_300_k_w_per_m_k": [0.717, 0.646, 0.686], "by_temperature_w_per_m_k": {"100 K": 0.324, "150 K": 0.448, "200 K": 0.547, "250 K": 0.624, "300 K": 0.683, "400 K": 0.762, "500 K": 0.81, "600 K": 0.84}}, "dielectric_response": {"method": "Perturbation theory in r²SCAN+rVV10 by our DFT code, on a shifted 2×2×2 mesh, with the ions' part from the harmonic modes at Γ. One soft mode can dominate that part in a cell.", "known_error": "These weren't themselves checked against measurements. In 356 oxide cells both constants were a median 2% above those of a method in VASP, whose static constant erred by about 25% against measured oxides. That one was 1.6 to 1.8 times too high for five of nine films with much La or Zr, and only 0.4 to 0.6 of the four highest measured constants, those of Nb₂O₅, SrTa₂O₆, LaLuO₃ and a bismuth borate.", "electronic_dielectric_constant": 4.51, "static_dielectric_constant": 15.1, "mean_born_charges_e": {"Hf": 4.71, "N": -2.79, "O": -2.36, "Si": 3.43}}, "run_times": ["r²SCAN+rVV10 relaxation, perturbation theory with a field and Allen–Feldman sums in our DFT code (101 atoms): 703 s on 16 vCPUs (AMD EPYC)."]}